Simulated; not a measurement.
{"material": "amorphous La₅₀Hf₂₀Y₁₆Ta₁₄ oxide", "nominal_atomic_percent": {"Hf": 7.3, "La": 18.25, "O": 63.5, "Ta": 5.11, "Y": 5.84}, "how_its_cells_were_made": "The learned potential PET-MAD-S 1.6 cooled 6 melts of about 99 atoms (starting temperature 3400 to 4400 K) at 74 to 250 K/ps, with its pressure corrected to DFT's, to 45% of their starting temperature, and then to 300 K in a few ps. VASP, in r²SCAN+rVV10 without spin, then relaxed each glass's atoms and volume at 0 K. Springs kept the hot anions from pairing. So fast a quench leaves more disorder than a real glass has, and the composition may really crystallise or unmix.", "cell": "Number 1 of 6. One cell's values scatter about the glass's.", "atoms_in_the_cell": {"Hf": 7, "La": 19, "O": 64, "Ta": 5, "Y": 6}, "structure": {"method": "A learned potential's quench, last relaxed in r²SCAN+rVV10 by our DFT code.", "cubic_cell_side_angstrom": 11.554, "positions_angstrom": {"Hf": [[8.54, 5.39, 10.55], [7.14, 5.83, 1.81], [0.1, 6.06, 9.82], [11.12, 9.94, 1.58], [7.81, 0.39, 2.08], [10.57, 3.38, 4.5], [0.36, 3.1, 8.09]], "La": [[7.96, 7.91, 7.76], [11.54, 6.54, 1.84], [2.23, 8.8, 10.85], [6.12, 8.9, 0.25], [3.08, 0.73, 6.19], [5.28, 6.3, 9.66], [6.32, 2.73, 11.31], [10.71, 2.81, 11.29], [2.19, 4.5, 4.21], [8.14, 0.12, 5.95], [2.37, 1.58, 1.9], [9.01, 8.56, 4.29], [5.41, 2.53, 3.78], [11.28, 0.2, 4.33], [5.32, 7.1, 4.52], [0.02, 9.43, 7.22], [1.98, 8.89, 3.74], [8.79, 0.19, 9.85], [11.26, 6.05, 6.26]], "O": [[3.92, 0.63, 3.79], [11.12, 8.65, 3.3], [6.74, 10.32, 2.03], [0.88, 4.12, 9.73], [1.27, 2.7, 0.34], [4.24, 8.85, 3.56], [7.82, 1.55, 7.96], [5.22, 7.77, 6.93], [3.82, 1.76, 11.27], [4.59, 4.59, 11.21], [6.3, 4.87, 3.49], [6.24, 1.69, 1.74], [7.56, 6.7, 5.5], [0.41, 3.67, 6.13], [4.24, 11.49, 8.44], [7.46, 5.64, 8.71], [9.9, 7.84, 6.52], [6.62, 10.72, 7.72], [3.83, 5.66, 5.62], [1.44, 7.79, 5.8], [5.97, 8.66, 9.24], [0.51, 2.42, 3.52], [1.23, 8.74, 1.34], [0.19, 8.28, 9.74], [5.3, 2.78, 8.83], [4.42, 10.26, 6.06], [5.46, 6.87, 2.01], [10.13, 8.18, 0.74], [11.38, 5.24, 3.92], [3.49, 2.92, 5.36], [6.76, 3.99, 5.99], [3.24, 8.87, 8.43], [2.22, 6.49, 2.83], [4.24, 10.31, 0.03], [9.37, 4.6, 5.89], [2.15, 11.21, 10.21], [0.95, 11.18, 2.38], [8.42, 3.45, 9.97], [1.3, 10.82, 5.75], [3.7, 5.17, 8.45], [2.28, 2.42, 8.14], [4.13, 7.47, 11.25], [9.59, 10.94, 2.66], [10.43, 4.74, 8.37], [7.25, 6.72, 11.45], [9.64, 9.76, 8.67], [5.45, 1.48, 6.42], [6.15, 0.55, 10.14], [8.2, 9.6, 10.82], [9.54, 7.06, 9.69], [9.89, 1.74, 5.44], [7.14, 0.75, 3.98], [8.71, 1.19, 0.39], [10.4, 5.19, 11.4], [1.09, 6.36, 8.11], [10.78, 10.5, 11.2], [7.76, 4.35, 0.7], [3.5, 3.69, 2.49], [8.49, 6.44, 3.08], [9.99, 10.36, 5.7], [10.7, 1.83, 9.03], [1.46, 6.29, 11.35], [7.13, 9.57, 5.05], [8.81, 3.71, 3.55]], "Ta": [[3.89, 0.11, 10.39], [7.87, 4.96, 4.72], [9.94, 8.85, 10.49], [4.94, 9.5, 7.74], [5.97, 1.07, 8.2]], "Y": [[2.93, 3.5, 10.06], [4.61, 3.87, 6.9], [5.44, 10.57, 3.97], [2.94, 6.97, 7.21], [8.45, 3.76, 7.81], [3.56, 5.91, 1.17]]}}, "density": {"method": "The volume that VASP's r²SCAN+rVV10 gave after the learned potential's quench.", "known_error": "It was 4% from the measured density (root mean square) in 45 oxide glasses and dense films.", "g_per_cm3": 6.84}, "thermal_conductivity": {"method": "Calculated by the harmonic theory of Allen and Feldman, in r²SCAN+rVV10 without spin, by our plane-wave PAW DFT code. That relaxed the cell's atoms again at its volume, to 0.003 eV/Å, and found its force constants by perturbation theory, at 500 eV and Γ. They were interpolated to 4×4×4 wavevectors, with the long-ranged forces of the Born charges. A mode's diffusivity sums its couplings to the others by the heat flux, and we gave that sum's delta function a Gaussian's standard deviation of 0.91 meV, which is four spacings of the lower half of the modes. The modes have Bose–Einstein statistics, and the structure is frozen at every temperature. Anharmonicity, the long free paths of sound waves, any electrons' heat and a film's interfaces are left out.", "known_error": "It usually reads low, and it failed its check on films. For about 55 bulk oxide glasses at room temperature, it gave a median 0.8 of the measured value, and 0.65 to 1.1 for eight in ten. About a quarter of those were measured as diffusivities, which we multiplied by our own heat capacities. For 19 oxide and nitride films the median was 0.8 too, but that range was 0.5 to 1.6, and it predicted the changes between one laboratory's films no better than assuming none. In–Zn and In–Ga–Zn oxides read 0.45 to 0.75, and no oxide of Hf or Zr could be checked. Other temperatures are nearly unchecked, and the cold values can be much lower still, as Si₃N₄'s was at 100 K.", "at_300_k_w_per_m_k": 0.711, "along_x_y_and_z_at_300_k_w_per_m_k": [0.706, 0.71, 0.716], "by_temperature_w_per_m_k": {"100 K": 0.398, "150 K": 0.525, "200 K": 0.612, "250 K": 0.67, "300 K": 0.711, "400 K": 0.759, "500 K": 0.784, "600 K": 0.799}}, "dielectric_response": {"method": "Perturbation theory in r²SCAN+rVV10 by our DFT code, on a shifted 2×2×2 mesh, with the ions' part from the harmonic modes at Γ. One soft mode can dominate that part in a cell.", "known_error": "These weren't themselves checked against measurements. In 356 oxide cells both constants were a median 2% above those of a method in VASP, whose static constant erred by about 25% against measured oxides. That one was 1.6 to 1.8 times too high for five of nine films with much La or Zr, and only 0.4 to 0.6 of the four highest measured constants, those of Nb₂O₅, SrTa₂O₆, LaLuO₃ and a bismuth borate.", "electronic_dielectric_constant": 4.14, "static_dielectric_constant": 24.6, "mean_born_charges_e": {"Hf": 4.55, "La": 4.15, "O": -2.51, "Ta": 5.44, "Y": 3.8}}, "notes_on_the_results": {"remarks": ["1 of the 6 melts showed Bragg peaks at first, and ended amorphous only when cooled again, faster."]}, "run_times": ["r²SCAN+rVV10 relaxation, perturbation theory with a field and Allen–Feldman sums in our DFT code (101 atoms): 743 s on 16 vCPUs (AMD EPYC)."]}